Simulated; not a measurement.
{"formula": "Rb2CrO4", "space_group": "Pnma", "property": "elastic stiffness", "method": {"name": "r²SCAN, from the stresses under strains of about 1% with the atoms relaxed, at 0 K", "program": "dft", "known_error": "In our tests of r²SCAN on semiconductors and insulators without moments, the bulk modulus was typically 6% from the measured one (167 crystals), and the shear modulus 4%, mostly too high (57)."}, "notes": ["The constants are the independent ones, in Voigt's notation, with x along a and y in the plane of a and b.", "The first three moduli are a polycrystal's, as Hill's means of Reuss's and Voigt's bounds, and they give the sound speeds and the Debye temperature. The hydrostatic bulk modulus is a single crystal's, in the limit of zero pressure. The minimum conductivity is Cahill's estimate of what vibrations alone would carry in the same solid fully disordered, at high temperature, and isn't the crystal's.", "An elastically stable crystal can still have unstable vibrations.", "The remaining notes are on the crystal's structure and ground state.", "In a chromate or an alkali metal's vanadate, the gap in r²SCAN can be too wide, as four were by 15 to 23% in our tests."], "values": {"bulk_modulus_GPa": 28.1, "shear_modulus_GPa": 14.1, "young_modulus_GPa": 36.2, "poisson_ratio": 0.28, "elastically_stable": true, "elastic_constants_GPa": {"C11": 54.5, "C12": 19.0, "C13": 18.5, "C22": 44.8, "C23": 16.4, "C33": 46.8, "C44": 10.1, "C55": 16.3, "C66": 14.4}, "density_g_per_cm3": 3.68, "hydrostatic_bulk_modulus_GPa": 27.9, "bulk_modulus_bounds_GPa": [27.9, 28.2], "shear_modulus_bounds_GPa": [13.9, 14.3], "universal_anisotropy_index": 0.16, "bulk_over_shear_modulus": 1.99, "young_moduli_along_x_y_z_GPa": [43.2, 35.7, 37.9], "linear_compressibilities_along_x_y_z_per_TPa": [9.18, 13.7, 12.9], "longitudinal_sound_speed_km_per_s": 3.57, "transverse_sound_speed_km_per_s": 1.96, "mean_sound_speed_km_per_s": 2.18, "debye_temperature_K": 246, "minimum_lattice_thermal_conductivity_W_per_m_K": 0.6}, "measured": ["Measured: density 3.518 g/cm³ (298 K).", "Measured: density 3.518 g/cm³ (orthorhombic)."], "structure": {"cell": {"a": 8.007, "b": 6.042, "c": 10.714}, "sites": [["Rb", "4c", 0.0161, 0.25, 0.1964], ["Rb", "4c", 0.3327, 0.25, 0.9106], ["Cr", "4c", 0.2666, 0.25, 0.5786], ["O", "4c", 0.2053, 0.25, 0.4319], ["O", "4c", 0.471, 0.25, 0.5863], ["O", "8d", 0.1928, 0.0279, 0.6476]], "relaxed_in": "r²SCAN", "starting_structure": "a measured one from the Crystallography Open Database"}, "ground_state": {"method": "r²SCAN", "program": "dft", "energy_above_hull_meV_per_atom": 0, "magnetic_order": "none"}, "run_times": {"this_property": ["r²SCAN relaxation in a fixed cell for the elastic constants, 3 runs (28 atoms, 36 k-points): from 4 s (4 steps) to 4 s (5 steps) on one H100 GPU, summing to 11 s.", "r²SCAN relaxation in a fixed cell for the elastic constants, 3 runs (28 atoms, 36 k-points): from 14 s (4 steps) to 20 s (5 steps) on 16 vCPUs, summing to 52 s.", "r²SCAN relaxation in a fixed cell for the elastic constants (28 atoms, 36 k-points, 2 steps): 22 s on 4 vCPUs (AMD EPYC).", "Together these used 15 vCPU-minutes and 11 s of an H100."]}}